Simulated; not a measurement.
{"formula": "Cs4BeH6", "space_group": "Cm", "property": "spin–orbit splittings at the band edges", "method": {"name": "r²SCAN with spin–orbit coupling", "program": "dft", "known_error": "In our tests on 11 semiconductors with no atom heavier than tellurium, r²SCAN's split-off energies were typically 5% under the measured ones (in Carrier and Wei, arXiv:cond-mat/0403409), while its gaps are usually too narrow, and its spin splittings have had only one test against measurement (Sakano et al., arXiv:1205.3005)."}, "notes": ["The bands, and so the gap, were made self-consistent with spin–orbit coupling, with no atom moved.", "Coordinates of k are in the reciprocal axes of the conventional cell.", "The remaining notes are on the crystal's structure and ground state.", "The gap in r²SCAN+rVV10 is typically 20 to 30% too narrow, by our tests."], "structure": {"cell": {"a": 11.535, "b": 5.872, "c": 8.925, "beta": 117.92}, "sites": [["Cs", "2a", 0, 0, 0], ["Cs", "2a", 0.2098, 0, 0.739], ["Cs", "2a", 0.4409, 0, 0.5093], ["Cs", "2a", 0.7587, 0, 0.1884], ["Be", "2a", 0.7518, 0, 0.5462], ["H", "2a", 0.2904, 0, 0.1134], ["H", "2a", 0.51, 0, 0.8829], ["H", "2a", 0.7393, 0, 0.7012], ["H", "2a", 0.8911, 0, 0.5847], ["H", "4b", 0.1871, 0.2969, 0.4454]], "relaxed_in": "r²SCAN+rVV10", "starting_structure": "a calculated one from the Alexandria database"}, "values": {"r²SCAN_gap_without_the_coupling_eV": 3.45, "r²SCAN_gap_with_the_coupling_eV": 3.44, "valence_top_at": "near k = (0, 0.51, 0.02)", "conduction_bottom_at": "near k = (0.58, 0.42, −0.46)", "valence_spin_splitting_meV": 23, "conduction_spin_splitting_meV": 13, "conduction_spin_splitting_coefficient_α_eV_Å": 0.08}, "ground_state": {"method": "r²SCAN+rVV10", "program": "dft", "energy_above_hull_meV_per_atom": 60, "magnetic_order": "none"}, "notes_on_the_results": {"notes": ["Without the coupling, neither edge is a threefold level that lies clear of the other bands, so no split-off energy is given.", "Spins at the valence edge: the band's two branches lie 23 meV apart. The edge is a valley away from the k-points at which time reversal makes them meet, so it has no linear coefficient. Of such points the band comes nearest to the edge at the zone-boundary point k = (0.5, 0.5, 0), 37 meV lower, near which its branches part by 2αk, with α of 0.12 eV Å roughly along [1 −3 3], 0.05 roughly along [1 0 0], and next to nothing at right angles to both.", "Spins at the conduction edge: the band's two branches lie 13 meV apart. The edge lies 0.115 Å⁻¹ from the zone-boundary point k = (0.5, 0.5, −0.5), where time reversal makes them meet, and 3.8 meV lower than the band there. Near that point they part by 2αk, with a linear coefficient α of 0.08 eV Å roughly along [0 3 −1], 0.06 roughly along [2 −2 −3], and next to nothing at right angles to both. The spins circle round the point at right angles to k, in Rashba's pattern. Their component along any one axis makes up at most 62% of their squared length, with each direction of k weighted by its splitting squared. The points that are equivalent to it, or nearly, have other axes, and over them all the share is 58%. Rashba's pattern makes up 91% of the spins' squared length, with the same weights.", "The remaining notes are on the crystal's structure and ground state.", "The crystal's relaxation began in space group Cc with 22 atoms in the primitive cell, and ended within 0.03 Å of the higher symmetry of space group Cm."]}, "run_times": {"this_property": ["r²SCAN single point, 2 runs (11 atoms): 18 s (45 k-points) and 39 s (192 k-points) on 4 vCPUs (Intel Xeon).", "r²SCAN single point with band energies (11 atoms, 45 k-points, bands at 87 k-points): 9 s on 16 vCPUs (Intel Xeon).", "r²SCAN single point with band energies, 2 runs (11 atoms, 45 k-points): 26 s (bands at 15 k-points) and 30 s (bands at 38 k-points) on 4 vCPUs (Intel Xeon).", "r²SCAN+SOC single point with band energies (11 atoms, 45 k-points, with a search for the band edges over many further k-points): 32 s on 16 vCPUs (Intel Xeon).", "Together these used 18 vCPU-minutes."]}}